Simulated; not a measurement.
{"formula": "CuNi3Se8", "space_group": "C2/m", "property": "electric field gradients and quadrupole couplings", "method": {"name": "r²SCAN", "program": "our DFT code", "known_error": "In our tests on 74 crystals, 83 quadrupole couplings of various elements lay typically 10% from the measured ones, and within 25% four times in five, though small ones can be far off."}, "notes": ["The gradients are for atoms at rest. Vzz is the tensor's principal value of largest size. A coupling is the size of eQVzz/h, for the isotope's tabulated quadrupole moment Q (Stone, IAEA, INDC(NDS)-0833, 2021). A site's number counts its element's sites in the structure's order."], "caution": "Some of these results are doubtful; see the notes after them.", "structure": {"cell": {"a": 10.002, "b": 7.117, "c": 7.821, "beta": 126.18}, "sites": [["Cu", "2a", 0, 0, 0], ["Ni", "2b", 0, 0.5, 0], ["Ni", "4f", 0.25, 0.25, 0.5], ["Se", "4i", 0.0499, 0, 0.3793], ["Se", "4i", 0.4499, 0, 0.6535], ["Se", "8j", 0.1962, 0.2503, 0.1594]], "relaxed_in": "r²SCAN", "starting_structure": "a calculated one from the Alexandria database"}, "values": {"sites": {"Cu": {"Vzz_1e21_V_per_m2": 0.67, "asymmetry": 0.63, "Vzz_axis": "at 49° to its shortest bond (to Se)", "isotope": "63Cu", "quadrupole_coupling_size_MHz": 3.55, "highest_NQR_line_MHz": 1.89}, "Ni1": {"Vzz_1e21_V_per_m2": 0.96, "asymmetry": 0.04, "isotope": "61Ni", "quadrupole_coupling_size_MHz": 3.75, "highest_NQR_line_MHz": 1.87}, "Ni2": {"Vzz_1e21_V_per_m2": 0.99, "asymmetry": 0.76, "isotope": "61Ni", "quadrupole_coupling_size_MHz": 3.87, "highest_NQR_line_MHz": 2.11}, "Se1": {"Vzz_1e21_V_per_m2": 27.1, "asymmetry": 0.21}, "Se2": {"Vzz_1e21_V_per_m2": 8.67, "asymmetry": 0.19}, "Se3": {"Vzz_1e21_V_per_m2": -5.86, "asymmetry": 0.26}}}, "ground_state": {"method": "r²SCAN", "program": "our DFT code", "energy_above_hull_meV_per_atom": 38, "magnetic_order": "none"}, "notes_on_the_results": {"notes": ["At Cu, a coarser mesh of k-points changes the gradient by 9%.", "By Löwdin's projections, Cu's d orbitals hold 9.57 electrons, and dxy + dx²−y² − (dxz + dyz)/2 − dz² is +0.08, with z along the axis of Vzz. These counts move charge from anions to cations, so they compare only between sites with like neighbours, and to about 0.03 electron. A positive imbalance makes Vzz more positive, but uneven p orbitals, which aren't counted, often outweigh it.", "The gradient at Ni1 and Ni2 is less sure than the known error says. In our repeats of gradients over 0.3 × 10²¹ V/m² that passed our other checks, our DFT code's and VASP's sizes differed by over a quarter at 17 of 48 sites of Ni and 12 of 44 of Ir, against 4% of all others.", "At Ni1, Ni2, Se1, Se2 and Se3, a coarser mesh of k-points may change the gradient by up to a quarter, or by 0.04 × 10²¹ V/m² where it is small."]}, "run_times": {"this_property": ["Our DFT code, r²SCAN single point with electric field gradients, 2 runs (12 atoms): 18 s (384 k-points) and 33 s (864 k-points) on 16 vCPUs (AMD EPYC).", "Our DFT code, r²SCAN single point (12 atoms, 384 k-points): 23 s on 16 vCPUs (AMD EPYC).", "Together these used 20 vCPU-minutes."]}}